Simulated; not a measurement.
{"formula": "Na3LiP2O7", "space_group": "C222_1", "property": "relaxed structure and formation energy", "method": {"name": "r²SCAN", "program": "dft", "known_error": "On oxides and halides in our tests, it missed measured formation enthalpies by 0.07 eV per atom and volumes by 1% on average. Its competing phases and elements may have used any of our builds. Put on one zero, their energies agreed within 0.13 meV per atom in nine of ten, but about one magnetic run in fifty ended in another state."}, "notes": ["A learned potential took the relaxation's first steps, and DFT finished it. No distortion of lower symmetry was looked for, except any that an order of spins or orbitals brings, so the crystal may be unstable against one.", "The hull is built from a list of measured and predicted phases of these elements, in the same method. Most of those were relaxed by a learned potential and then loosely by DFT, which in a few left the potential's cell as it was.", "A label such as Na1 counts that element's sites, in the structure's order.", "The formation energy is relative to bcc Na, bcc Li, black P (measured enthalpies usually start from red P or else from white P, which lies higher) and O₂ molecules.", "Our list of phases has no other structure of this formula, so none was compared.", "The gap in r²SCAN is typically 20 to 30% too narrow, by our tests."], "values": {"formation_energy_eV_per_atom": -2.46, "energy_above_hull_meV_per_atom": 0, "cohesive_energy_eV_per_atom": 4.88, "band_gap_eV": 5.82, "gap_is_direct": false, "least_direct_gap_eV": 5.93, "density_g_per_cm3": 2.72, "volume_Å3_per_atom": 11.72, "magnetic_order": "none", "dimensions_of_bonding": 3, "is_polar": false, "nearest_neighbours_Å": {"P–O": 1.52, "Li–O": 1.94, "Na–O": 2.34}, "neighbours": {"Na1": "6 O (2 at 2.34, 2 at 2.40 and 2 at 2.85 Å) [2 more O at 3.23 Å]", "Na2": "7 O (5 at 2.34 to 2.49 and 2 at 2.84 to 2.96 Å) and 1 Li at 2.86 Å [4 more O at 3.37 to 3.42 Å]", "Li": "4 O (2 at 1.94 and 2 at 1.95 Å) [LiO₄ tetrahedron, angles 97 to 123°]", "P": "4 O (3 at 1.52 and 1 at 1.63 Å)", "O1": "2 P at 1.63 Å (129° apart) and 2 Na at 2.96 Å", "O2": "1 P at 1.52 Å and 3 Na (1 at 2.34, 1 at 2.40 and 1 at 2.41 Å)", "O3 and O4": "1 P at 1.52 Å, 1 Li at 1.94 to 1.95 Å and 3 Na (2 at 2.34 to 2.49 and 1 at 2.84 to 2.85 Å)"}, "shortest_distances_of_other_pairs_Å": {"Na–P": 3.05, "Na–Na": 3.32}, "lowest_mixture_of_other_formulas": [{"formula": "Na5P3O10", "space_group": "C2/c", "share_of_atoms": 0.462, "formation_energy_eV_per_atom": -2.42, "structure_is_from": "the Materials Project"}, {"formula": "Na4P2O7", "space_group": "P2_12_12_1", "share_of_atoms": 0.333, "formation_energy_eV_per_atom": -2.422, "structure_is_from": "the Materials Project"}, {"formula": "Li3PO4", "space_group": "Pmn2_1", "share_of_atoms": 0.205, "formation_energy_eV_per_atom": -2.588, "structure_is_from": "the Materials Project"}], "energy_above_that_mixture_meV_per_atom": -5}, "structure": {"cell": {"a": 5.485, "b": 9.108, "c": 12.2}, "sites": [["Na", "4a", 0.1544, 0, 0], ["Na", "8c", 0.1271, 0.3268, 0.8802], ["Li", "4b", 0, 0.0399, 0.25], ["P", "8c", 0.1419, 0.3326, 0.1481], ["O", "4b", 0, 0.4097, 0.25], ["O", "8c", 0.0429, 0.3254, 0.4442], ["O", "8c", 0.147, 0.0621, 0.6276], ["O", "8c", 0.227, 0.1821, 0.1871]], "relaxed_in": "r²SCAN", "before_relaxation": {"source": "a calculated one from the Materials Project", "space_group": "C222_1", "cell": {"a": 5.56, "b": 9.243, "c": 12.421}, "sites": [["Na", "4a", 0.1501, 0, 0], ["Na", "8c", 0.1251, 0.3275, 0.8812], ["Li", "4b", 0, 0.0373, 0.25], ["P", "8c", 0.1406, 0.331, 0.1485], ["O", "4b", 0, 0.407, 0.25], ["O", "8c", 0.0435, 0.3255, 0.4431], ["O", "8c", 0.1494, 0.0642, 0.6283], ["O", "8c", 0.225, 0.1809, 0.186]]}}, "notes_on_the_results": {"notes": ["Through its 6 O, Na1 shares edges with 4 Na and 2 Li, and corners with 4 Na (Na–O–Na 97 to 142°) and 6 P. Through its 7 O, Na2 shares a face with 1 Na, edges with 2 Na, 1 Li and 2 P, and corners with 6 Na, 2 Li and 4 P. Through its 4 O, Li shares edges with 4 Na, and corners with 4 Na and 4 P. Through its 4 O, P shares edges with 2 Na, and corners with 7 Na, 2 Li and 1 P (P–O–P 129°).", "The relaxed crystal is itself among the listed phases, one from the Materials Project, and the Materials Project or the COD lists a sample in its space group.", "No moments survive from a start with parallel spins.", "The band gap is indirect, from the zone-boundary point k = (0, 1, 0) to Γ. The least direct gap lies at Γ. Here k is in the reciprocal axes of the conventional cell."]}, "run_times": {"relaxation_and_ground_state": ["The learned potential PET-MAD, first guess at the structure, which DFT may not use (26 atoms): 27 s on 4 vCPUs (Intel Xeon).", "r²SCAN single point (26 atoms, 30 k-points, spin-polarised): 30 s on 4 vCPUs (AMD EPYC).", "r²SCAN single point (26 atoms, 147 k-points): 10 s on 16 vCPUs (AMD EPYC).", "r²SCAN relaxation (26 atoms, 30 k-points, 6 steps): 14 s on 16 vCPUs (AMD EPYC).", "r²SCAN single point with band energies (26 atoms, 30 k-points, bands at 59 k-points): 19 s on 16 vCPUs (AMD EPYC).", "r²SCAN single point with band energies (26 atoms, 30 k-points, bands at 8 k-points): 18 s on 4 vCPUs (AMD EPYC).", "Together these used 16 vCPU-minutes."]}}